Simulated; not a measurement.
{"title": "Ag dissolved in hexagonal NbN", "series": ["Ag in conducting nitrides, between the sites", "Ag in conducting nitrides, on a metal's site", "Ag in conducting nitrides, on a non-metal's site", "Guests in hexagonal NbN, between the sites", "Guests in hexagonal NbN, on the N site", "Guests in hexagonal NbN, on the Nb site"], "method": "Plane-wave PAW DFT in our DFT code, in a neutral periodic cell of the ideal crystal, of fixed size, at 0 K, with no zero-point energy or spin–orbit coupling. The learned potential PET-OMat-S 1.0 proposed starting structures, and gives none of the values. r²SCAN relaxed them with quicker settings: a 2×2×2 k-mesh, a smearing of 0.2 eV, coarser grids, larger cores for a host's late metals, and plane waves that fade out around 390 eV. r²SCAN's energies are single points at those structures, on a 6×6×6 mesh (interpolated from a coarser one) with that cutoff at 510 eV and a search for lower electronic and magnetic states, and are extrapolated from a smearing of 0.1 eV to none. PBEsol, RPBE and optB86b-vdW gave single points on the coarse mesh, with spin only where r²SCAN has moments and with those structures stretched to each one's own lattice, and take r²SCAN's correction for the mesh.", "definitions": "A solution energy is that of putting one guest atom in the crystal, and is positive where that costs energy. The guest comes from face-centred cubic Ag. A removed host atom goes to a reservoir at either of two limits. Each is where the host meets that pure element (body-centred cubic Nb; N₂ gas) or, if that comes first, where the other element's vacancies cost nothing. Each method has its own limits, which are named as in r²SCAN. These are outer bounds, which ignore antisites, the host's other compounds and any that the guest would form. A relaxation volume is by how much the defect would swell the crystal at a fixed shape (which the bulk modulus also assumes), from the cell's pressure. The strain energy is roughly what that swelling would take off the solution energy, and hasn't been taken off. A route's highest saddle includes the making of any vacancy, and so is its activation energy in equilibrium, along its easiest direction. Routes and sites that aren't listed aren't compared, and may be lower.", "known_errors": "These solution energies haven't been checked against measurements. Interstitials' barriers in compounds haven't been checked against measurements. In compounds, activation energies were on average 51% off the measured ones, and 9 of 10 were too high. That misses our mark for the values. In tests, a final mesh 1.6 times as dense moved 9 solution energies by 0.03 eV on average (0.9% of their size, and 0.06 eV at most). Cells of twice the size moved 15 solution energies by 0.05 eV on average (1.4% of their size, and 0.19 eV at most). VASP in our DFT code's place moved 9 solution energies by 0.01 eV on average (0.3% of their size, and 0.03 eV at most).", "doubts": ["Some of these results are doubtful; see the notes after them."], "host": {"name": "hexagonal NbN", "structure": "WC type", "space_group": "P-6m2 (187)", "r²SCAN lattice constants, Å": [2.953, 2.953, 2.876], "r²SCAN bulk modulus, GPa": 332, "supercell": "128 sites, at least 11.5 Å from their images", "formation energy, eV per atom": {"r²SCAN": -1.33, "PBEsol": -1.33, "RPBE": -0.95, "optB86b-vdW": -1.34}, "r²SCAN mean Bader charges, e": {"Nb": 1.59, "N": -1.59}, "r²SCAN chemical potentials, in eV from the pure elements'": {"Nb-rich": {"Nb": 0.0, "N": -2.66}, "N-rich": {"Nb": -2.66, "N": 0.0}}}, "sites": {"on the Nb site": {"solution energy, eV": {"against pure Nb": {"r²SCAN": 5.14, "PBEsol": 4.92, "RPBE": 4.77, "optB86b-vdW": 4.94}, "Nb-rich": {"r²SCAN": 5.14, "PBEsol": 4.92, "RPBE": 4.77, "optB86b-vdW": 4.94}, "N-rich": {"r²SCAN": 2.49, "PBEsol": 2.26, "RPBE": 2.86, "optB86b-vdW": 2.27}}, "agreement": "r²SCAN, PBEsol, RPBE and optB86b-vdW put its value against pure Nb from 4.77 to 5.14 eV, a spread of 7% of r²SCAN's value.", "in r²SCAN": {"guest's nearest atoms' distances, Å": {"N": [2.39, 2.39, 2.39, 2.39, 2.39, 2.39], "Nb": [2.81, 2.81, 2.94, 2.94, 2.94, 2.94, 2.95, 2.95]}, "guest's Bader charge, e": 0.3, "guest's Bader volume, Å³": 14.0, "guest's moment, μB": 0.0, "relaxation volume, Å³": 2.0, "those distances in the perfect crystal, Å": {"N": [2.23, 2.23, 2.23, 2.23, 2.23, 2.23], "Nb": [2.88, 2.88]}, "guest's distance from the site, Å": 0.0, "largest move of a host atom, Å": 0.17, "strain energy of the fixed cell, eV": 0.0, "atoms around the guest (x y z from it, Å)": "N 1.60 -0.92 1.52; N 1.60 -0.92 -1.52; N -1.60 -0.92 -1.52; N 0.00 1.85 -1.52; N -1.60 -0.92 1.52; N 0.00 1.85 1.52; Nb 0.00 0.00 -2.81; Nb 0.00 0.00 2.81; Nb -1.49 -2.54 0.00; Nb 1.45 2.56 0.00; Nb -2.94 -0.02 0.00; Nb -1.45 2.56 0.00; Nb 1.49 -2.54 0.00; Nb 2.95 -0.02 0.00"}}, "on the N site": {"solution energy, eV": {"against pure N": {"r²SCAN": 11.78, "PBEsol": 11.46, "RPBE": 10.65, "optB86b-vdW": 11.39}, "Nb-rich": {"r²SCAN": 9.12, "PBEsol": 8.8, "RPBE": 8.74, "optB86b-vdW": 8.72}, "N-rich": {"r²SCAN": 11.78, "PBEsol": 11.46, "RPBE": 10.65, "optB86b-vdW": 11.39}}, "agreement": "r²SCAN, PBEsol, RPBE and optB86b-vdW put its value against pure N from 10.65 to 11.78 eV, a spread of 10% of r²SCAN's value.", "in r²SCAN": {"guest's nearest atoms' distances, Å": {"Nb": [2.42, 2.42, 2.42, 2.42, 2.42, 2.42], "N": [2.93, 2.93, 2.99, 2.99, 2.99, 2.99, 3.0, 3.0]}, "guest's Bader charge, e": -0.71, "guest's Bader volume, Å³": 14.9, "guest's moment, μB": 0.16, "relaxation volume, Å³": 16.8, "those distances in the perfect crystal, Å": {"Nb": [2.23, 2.23, 2.23, 2.23, 2.23, 2.23], "N": [2.88, 2.88]}, "guest's distance from the site, Å": 0.0, "largest move of a host atom, Å": 0.19, "strain energy of the fixed cell, eV": 0.21, "atoms around the guest (x y z from it, Å)": "Nb 0.00 -1.87 -1.54; Nb 0.00 -1.87 1.54; Nb -1.61 0.94 1.54; Nb -1.61 0.94 -1.54; Nb 1.62 0.94 -1.54; Nb 1.62 0.94 1.54; N 0.00 0.00 2.93; N 0.00 0.00 -2.93; N -1.47 -2.60 0.00; N 1.47 -2.60 0.00; N -2.99 0.03 0.00; N 2.99 0.03 0.00; N 1.52 2.58 0.00; N -1.52 2.58 0.00"}}, "added, as an interstitial": {"solution energy, eV": {"r²SCAN": 13.53, "PBEsol": 13.33, "RPBE": 12.89, "optB86b-vdW": 13.24}, "agreement": "r²SCAN, PBEsol, RPBE and optB86b-vdW put it from 12.89 to 13.53 eV, a spread of 5% of r²SCAN's value.", "in r²SCAN": {"form": "The guest lies off the sites, 1.7 Å from the nearest.", "guest's nearest atoms' distances, Å": {"N": [1.99, 1.99, 1.99], "Nb": [2.43, 2.43, 2.43, 2.43, 2.43, 2.43]}, "guest's Bader charge, e": -0.25, "guest's Bader volume, Å³": 11.9, "guest's moment, μB": 0.0, "relaxation volume, Å³": 24.0, "atoms around the guest (x y z from it, Å)": "N 1.72 1.00 0.00; N -0.01 -1.99 0.00; N -1.73 0.99 0.00; Nb 1.63 -0.94 -1.53; Nb 1.63 -0.94 1.53; Nb 0.00 1.88 -1.53; Nb -1.63 -0.94 -1.53; Nb 0.00 1.88 1.53; Nb -1.63 -0.94 1.53; N 1.49 0.87 -2.89; N 0.00 -1.73 -2.89; N -1.50 0.87 -2.89; N 1.49 0.87 2.89; N 0.00 -1.73 2.89; N -1.50 0.87 2.89; N 2.99 -1.73 0.00; N 0.00 3.46 0.00; N -3.00 -1.73 0.00", "strain energy of the fixed cell, eV": 0.43}}}, "compared": {"Nb-rich": {"lowest of these sites": {"r²SCAN": "Nb site", "PBEsol": "Nb site", "RPBE": "Nb site", "optB86b-vdW": "Nb site"}, "each route's highest saddle over the guest on its lowest site, eV": {"as an interstitial": {"r²SCAN": 9.93, "PBEsol": 9.88, "RPBE": 9.47, "optB86b-vdW": 9.76}, "by Nb vacancies": {"r²SCAN": 5.86, "PBEsol": 5.83, "RPBE": 5.19, "optB86b-vdW": 5.83}, "by N vacancies": {"r²SCAN": 8.32, "PBEsol": 7.87, "RPBE": 7.79, "optB86b-vdW": 7.83}}, "lowest of these routes": {"r²SCAN": "by Nb vacancies", "PBEsol": "by Nb vacancies", "RPBE": "by Nb vacancies", "optB86b-vdW": "by Nb vacancies"}}, "N-rich": {"lowest of these sites": {"r²SCAN": "Nb site", "PBEsol": "Nb site", "RPBE": "Nb site", "optB86b-vdW": "Nb site"}, "each route's highest saddle over the guest on its lowest site, eV": {"as an interstitial": {"r²SCAN": 12.59, "PBEsol": 12.54, "RPBE": 11.38, "optB86b-vdW": 12.43}, "by Nb vacancies": {"r²SCAN": 3.2, "PBEsol": 3.17, "RPBE": 3.28, "optB86b-vdW": 3.16}, "by N vacancies": {"r²SCAN": 16.29, "PBEsol": 15.86, "RPBE": 13.52, "optB86b-vdW": 15.84}}, "lowest of these routes": {"r²SCAN": "by Nb vacancies", "PBEsol": "by Nb vacancies", "RPBE": "by Nb vacancies", "optB86b-vdW": "by Nb vacancies"}}}, "notes_on_the_results": {"doubts": ["With the quicker settings r²SCAN also found a structure 0.50 eV under the lowest interstitial, in which the defect has come apart or disordered the host. It isn't counted.", "The route as an interstitial has doubts, which its own record lists.", "The route by N vacancies has doubts, which its own record lists."]}, "run_times": ["r²SCAN relaxation of the perfect supercell, in our DFT code (128 atoms): 78 s on 16 vCPUs (AMD EPYC).", "r²SCAN single points at the full cutoff, on the fine mesh with a search for lower electronic states, and on the coarse mesh, in our DFT code, 8 runs (128 to 129 atoms): 539 to 4,277 s each on 16 vCPUs (AMD EPYC, Intel Xeon).", "single points in PBEsol, RPBE, optB86b-vdW, in our DFT code, 4 runs (128 to 129 atoms): 111 to 3,502 s each on 8 vCPUs (AMD EPYC, AMD EPYC 9755, Intel Xeon).", "relaxations of a reference crystal or molecule in each functional, in our DFT code, 8 runs (1 to 2 atoms): 7 to 19 s each on 8 vCPUs (AMD EPYC).", "a search for single sites' forms with the learned potential PET-OMat-S 1.0, which only proposes structures, 2 runs (128 atoms): 43 to 45 s each on 4 vCPUs (AMD EPYC).", "r²SCAN relaxations of one site, in our DFT code, 2 runs (128 atoms): 54 to 100 s each on 8 vCPUs (AMD EPYC).", "a search for forms and paths with the learned potential PET-OMat-S 1.0, which only proposes structures, 2 runs (129 atoms): 2,181 to 2,511 s each on 8 vCPUs (AMD EPYC).", "a stretch of the search for the lowest path, which is many r²SCAN relaxations and elastic bands, in our DFT code, 7 runs (129 atoms): 901 to 5,758 s each on 16 vCPUs (AMD EPYC, Intel Xeon).", "single points in HSE06, in our DFT code (129 atoms): 53 s on one H100."]}